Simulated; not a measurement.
{"formula": "KNaSnF6", "space_group": "P312", "property": "effective masses", "method": {"name": "r²SCAN without spin–orbit coupling or phonons, as the bare bands' conductivity masses, averaged over each edge's carriers at 300 K", "program": "The DFT code and BoltzTraP2 26.3.1", "known_error": "We have no test on bands as narrow as its holes', whose masses depend strongly on the functional, and whose real carriers often hop as small polarons, while in our tests the electrons' masses of 12 semiconductors were 8% off HSE06's."}, "notes": ["A carrier's mass is the harmonic mean over directions.", "The distance to the next band is the least at one k-point, among the states within 0.1 eV of the edge.", "A density-of-states mass gives the effective density of states at 300 K, and can lie under the conductivity mass where a band isn't parabolic.", "Values are capped at 50 mₑ. A heavier mass is only rough, and the interpolation's noise can make it far too light.", "The remaining notes are on the crystal's structure and ground state.", "The gap of a halide in r²SCAN is typically 25 to 35% too narrow, by our tests."], "structure": {"cell": {"a": 5.753, "c": 5.416}, "sites": [["K", "1a", 0, 0, 0], ["Na", "1d", "1/3", "2/3", 0.5], ["Sn", "1f", "2/3", "1/3", 0.5], ["F", "6l", 0.39, 0.041, 0.7041]], "relaxed_in": "r²SCAN", "starting_structure": "a calculated one from the Alexandria database"}, "values": {"electron_mass_mₑ": 0.76, "electron_masses_by_direction_mₑ": {"in the ab plane": 0.74, "along c": 0.8}, "electron_density_of_states_mass_mₑ": 0.74, "effective_density_of_conduction_states_at_300_K_per_cm3": 1.6e+19, "conduction_bottom_at": "Γ", "distance_to_the_next_conduction_band_eV": 4.11, "hole_mass_mₑ": "over 50", "hole_masses_by_direction_mₑ": {"in the ab plane": "over 50", "along c": 40}, "hole_density_of_states_mass_mₑ": 36, "effective_density_of_valence_states_at_300_K_per_cm3": 5.5e+21, "valence_top_at": "M", "distance_to_the_next_valence_band_eV": 0.0}, "ground_state": {"method": "r²SCAN", "program": "dft", "energy_above_hull_meV_per_atom": 17, "magnetic_order": "none"}, "notes_on_the_results": {"notes": ["Holes, whose edge lies at M: 60 mₑ in the ab plane and 39.6 along c, with a harmonic mean of 51. Their density-of-states mass, with all bands and valleys, is 36.2 mₑ. At the edge's own wavevector, the next band lies 0.10 eV lower. Among the states within 0.1 eV of the edge, that vertical distance falls to zero.", "The remaining notes are on the crystal's structure and ground state.", "The crystal lies 17 meV per atom above another structure of this formula, a measured one (COD 1534502) in space group Pna2_1."]}, "run_times": {"this_property": ["r²SCAN single point with band energies, 3 runs (9 atoms, 80 k-points): from 11 s (bands at 29 k-points) to 13 s (bands at 69 k-points) on 4 vCPUs (Intel Xeon), summing to 37 s.", "r²SCAN single point with band energies, 2 runs (9 atoms, 80 k-points, bands at 320 k-points): 11 to 17 s each on 16 vCPUs (Intel Xeon).", "BoltzTraP2, band interpolation and Boltzmann transport (9 atoms, 9 bands, 110 irreducible k-points): 9 s on 4 vCPUs (AMD EPYC).", "Together these used 11 vCPU-minutes."]}}